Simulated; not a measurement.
{"series": "Core levels of the products of the adsorption of the methylaluminium chlorides on bare Ge(100), with buckled dimers (p(2×2))", "what_changes": "the number of Cl", "about": "These values are gathered from the members' own records, and the series may have further members that aren't given here. A pair of members is compared in the methods that have both. The methods disagree on it if two put it in opposite orders, each by more than any stated margin, and it's otherwise too close to tell if one is within that margin. Signs are counted likewise. A percentage is null where the mean size is within the margin. Agreement between methods doesn't show that they're right.", "quantities": [{"quantity": "Al 2p3/2 binding energy from the clean face's vacuum level, in eV", "methods_and_checks": ["Plane-wave PAW DFT in VASP 6.6.1, as the difference of total energies with and without a core hole, corrected on a surface for the hole's periodic images. Each functional takes the same structure, which r²SCAN+rVV10 in our DFT code relaxed, mostly from a learned potential's proposal. Each element's binding energies are tied to one measured line, so the functionals' agreement on their size shows little, and it's their changes between members that test them. The runs have a frozen core, and on our test molecules r²SCAN's 2p shifts of Al, Si, P and S were on average 6 to 7% larger than all-electron PySCF's, by up to 0.6 eV, and some metals' were off by as large a share or more. A small shift whose initial- and final-state parts nearly cancel can be off by a larger one. A member with unlike atoms of an element gives the sort that its note names. Unless the quantity names an element, that atom can be of another element from one member to the next, as the one that binds comes first. Outside metals each face has its own zero, its vacuum level, so a change of binding energy between faces includes that of their potentials, and spectra wouldn't show it as it stands. Members can differ in their site and coverage, and their own records have the known errors."], "members": [{"member": "AlMe3", "note": "2p3/2 of Al in C2H6Al, bonded to 2 C, and to Ge of the surface; its sort is unchecked against measurements", "r²SCAN": 77.94, "HSE06": 77.91, "PBEsol": 77.84}, {"member": "AlMe2Cl", "note": "2p3/2 of Al in CH3AlCl, bonded to C and Cl, and to 2 Ge of the surface; its sort is unchecked against measurements", "r²SCAN": 77.79, "HSE06": 77.71, "PBEsol": 77.69}], "agreement": {"margin": 0.1, "all methods": {"on_each_member's_sign": {"agree": 2, "disagree": 0}, "on_each_pair's_order": {"agree": 1, "disagree": 0}}, "HSE06 against r²SCAN": {"on_each_member's_sign": {"agree": 2, "disagree": 0}, "on_each_pair's_order": {"agree": 1, "disagree": 0}, "mean_difference": -0.055, "mean_absolute_difference_as_percent_of_the_mean_size": 0.1, "mean_absolute_difference_in_changes_between_members_as_percent_of_their_mean_size": 33.3}, "PBEsol against r²SCAN": {"on_each_member's_sign": {"agree": 2, "disagree": 0}, "on_each_pair's_order": {"agree": 1, "disagree": 0}, "mean_difference": -0.1, "mean_absolute_difference_as_percent_of_the_mean_size": 0.1, "mean_absolute_difference_in_changes_between_members_as_percent_of_their_mean_size": 0.0}}}, {"quantity": "shift of the named atom's line from the free molecule's, in eV", "methods_and_checks": ["Plane-wave PAW DFT in VASP 6.6.1, as the difference of total energies with and without a core hole, corrected on a surface for the hole's periodic images. Each functional takes the same structure, which r²SCAN+rVV10 in our DFT code relaxed, mostly from a learned potential's proposal. Each element's binding energies are tied to one measured line, so the functionals' agreement on their size shows little, and it's their changes between members that test them. The runs have a frozen core, and on our test molecules r²SCAN's 2p shifts of Al, Si, P and S were on average 6 to 7% larger than all-electron PySCF's, by up to 0.6 eV, and some metals' were off by as large a share or more. A small shift whose initial- and final-state parts nearly cancel can be off by a larger one. A member with unlike atoms of an element gives the sort that its note names. Unless the quantity names an element, that atom can be of another element from one member to the next, as the one that binds comes first. Outside metals each face has its own zero, its vacuum level, so a change of binding energy between faces includes that of their potentials, and spectra wouldn't show it as it stands. Members can differ in their site and coverage, and their own records have the known errors."], "members": [{"member": "AlMe3", "note": "2p3/2 of Al in C2H6Al, bonded to 2 C, and to Ge of the surface; counted from free AlMe3's Al bonded to 3 C; its sort is unchecked against measurements", "r²SCAN": -1.4, "HSE06": -1.4, "PBEsol": -1.48}, {"member": "AlMe2Cl", "note": "2p3/2 of Al in CH3AlCl, bonded to C and Cl, and to 2 Ge of the surface; counted from free AlMe2Cl's Al bonded to 2 C and Cl; its sort is unchecked against measurements", "r²SCAN": -2.67, "HSE06": -2.72, "PBEsol": -2.68}], "agreement": {"margin": 0.1, "all methods": {"on_each_member's_sign": {"agree": 2, "disagree": 0}, "on_each_pair's_order": {"agree": 1, "disagree": 0}}, "HSE06 against r²SCAN": {"on_each_member's_sign": {"agree": 2, "disagree": 0}, "on_each_pair's_order": {"agree": 1, "disagree": 0}, "mean_difference": -0.025, "mean_absolute_difference_as_percent_of_the_mean_size": 1.2, "mean_absolute_difference_in_changes_between_members_as_percent_of_their_mean_size": 3.9}, "PBEsol against r²SCAN": {"on_each_member's_sign": {"agree": 2, "disagree": 0}, "on_each_pair's_order": {"agree": 1, "disagree": 0}, "mean_difference": -0.045, "mean_absolute_difference_as_percent_of_the_mean_size": 2.2, "mean_absolute_difference_in_changes_between_members_as_percent_of_their_mean_size": 5.5}}}, {"quantity": "C 1s binding energy from the clean face's vacuum level, in eV", "methods_and_checks": ["Plane-wave PAW DFT in VASP 6.6.1, as the difference of total energies with and without a core hole, corrected on a surface for the hole's periodic images. Each functional takes the same structure, which r²SCAN+rVV10 in our DFT code relaxed, mostly from a learned potential's proposal. Each element's binding energies are tied to one measured line, so the functionals' agreement on their size shows little, and it's their changes between members that test them. The runs have a frozen core, and on our test molecules r²SCAN's 2p shifts of Al, Si, P and S were on average 6 to 7% larger than all-electron PySCF's, by up to 0.6 eV, and some metals' were off by as large a share or more. A small shift whose initial- and final-state parts nearly cancel can be off by a larger one. A member with unlike atoms of an element gives the sort that its note names. Unless the quantity names an element, that atom can be of another element from one member to the next, as the one that binds comes first. Outside metals each face has its own zero, its vacuum level, so a change of binding energy between faces includes that of their potentials, and spectra wouldn't show it as it stands. Members can differ in their site and coverage, and their own records have the known errors."], "members": [{"member": "AlMe3", "note": "1s of C in CH3, bonded to 3 H, and to Ge of the surface; its sort is unchecked against measurements", "r²SCAN": 288.57, "HSE06": 288.56, "PBEsol": 288.59}, {"member": "AlMe2Cl", "note": "1s of C in CH3, bonded to 3 H, and to Ge of the surface; its sort is unchecked against measurements", "r²SCAN": 288.43, "HSE06": 288.41, "PBEsol": 288.43}], "agreement": {"margin": 0.1, "all methods": {"on_each_member's_sign": {"agree": 2, "disagree": 0}, "on_each_pair's_order": {"agree": 1, "disagree": 0}}, "HSE06 against r²SCAN": {"on_each_member's_sign": {"agree": 2, "disagree": 0}, "on_each_pair's_order": {"agree": 1, "disagree": 0}, "mean_difference": -0.015, "mean_absolute_difference_as_percent_of_the_mean_size": 0.0, "mean_absolute_difference_in_changes_between_members_as_percent_of_their_mean_size": 7.1}, "PBEsol against r²SCAN": {"on_each_member's_sign": {"agree": 2, "disagree": 0}, "on_each_pair's_order": {"agree": 1, "disagree": 0}, "mean_difference": 0.01, "mean_absolute_difference_as_percent_of_the_mean_size": 0.0, "mean_absolute_difference_in_changes_between_members_as_percent_of_their_mean_size": 14.3}}}, {"quantity": "shift from the substrate's own line, of a surface atom that the species has changed, in eV", "methods_and_checks": ["Plane-wave PAW DFT in VASP 6.6.1, as the difference of total energies with and without a core hole, corrected on a surface for the hole's periodic images. Each functional takes the same structure, which r²SCAN+rVV10 in our DFT code relaxed, mostly from a learned potential's proposal. Each element's binding energies are tied to one measured line, so the functionals' agreement on their size shows little, and it's their changes between members that test them. The runs have a frozen core, and on our test molecules r²SCAN's 2p shifts of Al, Si, P and S were on average 6 to 7% larger than all-electron PySCF's, by up to 0.6 eV, and some metals' were off by as large a share or more. A small shift whose initial- and final-state parts nearly cancel can be off by a larger one. A member with unlike atoms of an element gives the sort that its note names. Unless the quantity names an element, that atom can be of another element from one member to the next, as the one that binds comes first. Outside metals each face has its own zero, its vacuum level, so a change of binding energy between faces includes that of their potentials, and spectra wouldn't show it as it stands. Members can differ in their site and coverage, and their own records have the known errors."], "members": [{"member": "AlMe3", "note": "3d5/2 of surface Ge bonded to 3 Ge, and to C of the species; its sort is unchecked against measurements", "r²SCAN": -0.05, "HSE06": -0.03, "PBEsol": -0.05}, {"member": "AlMe2Cl", "note": "3d5/2 of surface Ge bonded to 3 Ge, and to C of the species; its sort is unchecked against measurements", "r²SCAN": 0.03, "HSE06": 0.05, "PBEsol": 0.02}], "agreement": {"margin": 0.1, "all methods": {"on_each_member's_sign": {"agree": 0, "disagree": 0, "too_close_to_tell": 2}, "on_each_pair's_order": {"agree": 0, "disagree": 0, "too_close_to_tell": 1}}, "HSE06 against r²SCAN": {"on_each_member's_sign": {"agree": 0, "disagree": 0, "too_close_to_tell": 2}, "on_each_pair's_order": {"agree": 0, "disagree": 0, "too_close_to_tell": 1}, "mean_difference": 0.02, "mean_absolute_difference_as_percent_of_the_mean_size": null, "mean_absolute_difference_in_changes_between_members_as_percent_of_their_mean_size": null}, "PBEsol against r²SCAN": {"on_each_member's_sign": {"agree": 0, "disagree": 0, "too_close_to_tell": 2}, "on_each_pair's_order": {"agree": 0, "disagree": 0, "too_close_to_tell": 1}, "mean_difference": -0.005, "mean_absolute_difference_as_percent_of_the_mean_size": null, "mean_absolute_difference_in_changes_between_members_as_percent_of_their_mean_size": null}}}]}